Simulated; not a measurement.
{"material": "amorphous SiO₂/largely crystalline HfO₂ with an oxide layer of 75% Ca and 25% In", "family": "dipole layers between amorphous silica and largely crystalline hafnia", "design": {"dopant": "In", "codopant": "Ca", "share": 75}, "added_cations_1e14_per_cm2": {"Ca": 5.44, "In": 1.81}, "method": "Learned potentials made this structure. NEP89 quenched the two films, and PET-MAD relaxed them, and then, with every mass set to 25 u, melted the middle of the stack at 5000 K, held it at 3200 K for 4.5 ps, cooled it to 1400 K in 9 ps and then to 100 K, and relaxed it. r²SCAN at 500 eV (PAW, Γ point, dipole correction) then relaxed it for up to 12 steps, towards 0.12 eV/Å. Atoms tagged 0 stayed where the potentials put them, and those tagged 2 moved as one body. The undoped stacks' and crystalline oxides' values were calculated beforehand in the DFT code, with the same PAW files. A threshold shift is the vacuum step of a blank, which is the same stack with a layer of HfO₂, less this stack's.", "check_against_measurements": "This method missed its check: for six elements, differences between mean shifts were 0.32 V off, where 0.25 was allowed and predicting no change gives 0.44. That supports a large change's direction, and not its size. The other quantities are unchecked. No measured shift was compared for Ca. No measured shift was compared for In.", "limits": "There is no silicon channel, gate metal or fixed charge, and the layer was put at the interface by hand. The potentials have no explicit long-range electrostatics. PET-MAD's energies favour large dipoles more than r²SCAN's do, so it probably exaggerates differences between layers. The slab's free faces can set its gap. The melt's height is fixed by an assumed volume for each oxide, which the added thickness mostly repeats.", "note": "This is one small glass. Its step scatters from glass to glass by 0.6 to 1.2 V, depending on the layer, so only the mean of many is a prediction. A state's shares are as the DFT code divides it among the atoms, and another division would give other shares.", "zero_of_the_shifts": "The blank only adds HfO₂ to HfO₂, which should shift nothing, yet its vacuum step lies 0.26 ± 0.05 V from that of the stack with no layer, for an unknown cause. So the zero of these shifts is unsure by about that much, and those from the blank were mostly more negative than the measured ones.", "threshold_shift_of_all_cells_V": {"mean": -0.703, "standard_error": 0.071, "cells": 127, "mean_from_the_stack_with_no_layer": -0.442}, "r2SCAN": {"vacuum_step_hafnia_less_silica_eV": -1.042, "slab_gap_eV": 3.801, "highest_filled_state_shares": {"Si": 0.0, "O": 0.95, "Hf": 0.05, "Ca": 0.0, "In": 0.0}, "lowest_empty_state_shares": {"Si": 0.01, "O": 0.43, "Hf": 0.52, "Ca": 0.01, "In": 0.04}, "threshold_shift_V": -1.1, "largest_force_left_eV_per_angstrom": 0.082, "dopants": {"Ca": {"effective_coordination_number": 4.92, "oxygen_bond_angstrom": 2.348, "share_of_its_oxygens_on_Si": 0.6, "share_of_its_oxygens_on_Hf": 0.6}, "In": {"effective_coordination_number": 4.72, "oxygen_bond_angstrom": 2.124, "share_of_its_oxygens_on_Si": 0.5, "share_of_its_oxygens_on_Hf": 0.7}}, "Si_O_Si_bridges": 39, "oxygens_on_one_Si": 18, "O_O_bonds": 0}, "structure_from_the_learned_potentials": {"cell_angstrom": [10.5, 10.5, 29.0], "elements": "Si Si O O O Si O Si Si O O Si O O Si O O O O O O Si O O Si Si Si Si O O O Si O O O O Si O Si O O O O O Si O O O Si O O Si O Si O O Si O O O Si O Si O O O O O Si O Si O Hf O Hf O O O O O O O O O Hf Hf Hf Hf O O O O O O O Hf Hf Hf O O O O O Hf Hf O O O O Hf O Hf O O O Hf O Hf Hf O Hf O O Hf O O O O Hf Hf Hf O Hf O O O O O Hf O Hf O O O Ca O Ca O Ca Ca In O O O O O O O In Ca Ca", "tags": "11010011101110000100101101000010011000100000001101111100010111110011101111111111112121212122211211222122222122221212212212121221212111212111122211111111111111111", "positions_angstrom": [[10.479, 7.293, 12.072], [5.749, 7.519, 9.636], [6.332, 1.3, 5.312], [5.822, 2.653, 10.017], [5.314, 8.679, 8.519], [4.929, 1.329, 6.166], [6.22, 10.348, 16.532], [7.175, 3.537, 10.506], [9.738, 0.023, 15.483], [9.841, 3.925, 7.039], [8.075, 2.708, 11.514], [9.596, 4.881, 17.209], [1.179, 0.918, 10.899], [1.359, 10.039, 5.558], [8.41, 9.022, 7.506], [3.289, 8.158, 5.739], [5.456, 6.79, 6.535], [0.176, 5.684, 11.929], [3.045, 9.826, 7.752], [9.927, 9.384, 7.077], [4.459, 6.656, 10.135], [8.284, 3.799, 7.501], [3.114, 2.358, 9.642], [10.211, 2.57, 13.876], [10.483, 0.13, 6.204], [8.572, 9.161, 13.278], [7.74, 1.018, 6.086], [6.879, 6.454, 7.23], [4.402, 2.863, 6.246], [0.426, 1.409, 7.074], [9.537, 10.34, 13.846], [3.821, 6.833, 6.518], [3.861, 0.31, 5.475], [5.244, 4.088, 13.776], [1.473, 7.911, 12.306], [8.003, 7.577, 6.901], [0.567, 2.962, 7.465], [3.082, 6.84, 7.996], [1.577, 2.292, 10.187], [7.867, 2.301, 7.073], [8.279, 9.181, 9.098], [9.19, 0.723, 5.333], [6.716, 6.516, 8.849], [3.444, 5.372, 5.891], [4.472, 10.071, 8.525], [1.948, 3.514, 6.891], [2.469, 1.84, 14.294], [4.46, 0.186, 10.034], [2.856, 9.693, 6.121], [1.412, 3.354, 11.459], [6.521, 4.796, 11.414], [3.426, 5.807, 9.176], [6.716, 8.055, 10.826], [7.078, 1.26, 16.641], [8.104, 3.951, 9.092], [0.556, 2.949, 9.083], [3.469, 4.04, 6.841], [5.865, 7.556, 16.407], [7.447, 10.14, 6.868], [9.461, 7.767, 13.288], [6.1, 5.264, 12.968], [4.128, 1.811, 11.97], [1.551, 4.961, 11.503], [2.667, 5.188, 12.665], [3.98, 4.497, 8.346], [5.157, 0.792, 7.699], [2.134, 5.484, 10.081], [8.414, 9.727, 11.739], [4.484, 1.819, 10.395], [7.414, 4.981, 6.805], [8.244, 8.592, 10.571], [9.567, 7.664, 10.752], [4.214, 1.514, 19.563], [8.326, 3.981, 17.605], [7.72, 3.181, 19.322], [0.695, 0.605, 15.756], [7.718, 8.443, 18.328], [3.972, 2.54, 17.818], [5.234, 10.439, 19.146], [7.381, 5.46, 13.937], [2.393, 2.834, 19.999], [10.207, 10.405, 18.709], [2.448, 9.566, 23.68], [5.998, 7.673, 20.027], [2.446, 2.882, 22.154], [2.419, 3.907, 18.094], [5.945, 8.131, 22.16], [7.777, 6.66, 19.508], [4.196, 6.728, 21.674], [5.832, 2.777, 20.1], [9.448, 9.562, 23.684], [7.696, 9.25, 21.867], [2.445, 1.506, 23.626], [9.062, 6.436, 17.452], [9.531, 9.03, 16.086], [4.198, 0.217, 23.251], [9.749, 8.671, 18.073], [0.888, 2.714, 15.422], [2.446, 6.757, 23.629], [0.696, 9.25, 21.864], [0.699, 6.729, 21.673], [7.244, 8.893, 14.087], [0.696, 4.0, 21.861], [5.946, 2.883, 22.154], [7.697, 0.216, 23.252], [2.444, 4.315, 23.68], [7.695, 6.73, 21.673], [1.093, 2.333, 17.634], [4.195, 1.479, 21.67], [7.697, 5.466, 23.253], [0.699, 1.478, 21.668], [9.447, 2.882, 22.154], [9.512, 2.566, 20.024], [5.948, 4.311, 23.683], [2.793, 6.895, 15.143], [4.196, 5.466, 23.255], [7.698, 1.478, 21.669], [3.239, 7.197, 13.304], [0.697, 5.466, 23.252], [9.447, 6.753, 23.627], [0.738, 1.424, 19.443], [4.197, 4.0, 21.866], [2.442, 5.522, 19.752], [9.447, 8.132, 22.158], [9.632, 7.782, 19.984], [4.2, 9.252, 21.863], [9.446, 1.502, 23.622], [9.181, 5.242, 19.935], [2.448, 8.133, 22.157], [2.904, 7.351, 17.085], [0.697, 0.217, 23.25], [0.508, 4.819, 18.077], [4.501, 6.095, 19.613], [6.353, 5.235, 19.211], [5.946, 9.56, 23.688], [3.834, 5.496, 17.659], [9.447, 4.313, 23.681], [2.482, 0.413, 19.152], [5.69, 8.868, 18.124], [8.577, 1.052, 15.939], [0.473, 6.142, 19.653], [5.948, 1.5, 23.621], [7.697, 4.0, 21.864], [5.944, 6.752, 23.629], [7.912, 7.094, 15.459], [2.459, 3.908, 16.0], [2.61, 0.164, 12.599], [3.725, 9.134, 16.634], [8.213, 3.38, 14.452], [2.727, 0.611, 16.881], [3.453, 3.286, 13.284], [7.316, 1.616, 18.19], [3.913, 9.091, 13.558], [1.091, 7.564, 18.086], [9.993, 4.391, 15.729], [3.955, 7.798, 18.786], [6.454, 2.443, 15.76], [5.1, 6.555, 12.984], [5.33, 9.059, 15.048], [9.741, 1.469, 12.036], [4.922, 4.006, 16.162]]}, "structure_after_r2SCAN": {"cell_angstrom": [10.5, 10.5, 29.0], "elements": "Si Si O O O Si O Si Si O O Si O O Si O O O O O O Si O O Si Si Si Si O O O Si O O O O Si O Si O O O O O Si O O O Si O O Si O Si O O Si O O O Si O Si O O O O O Si O Si O Hf O Hf O O O O O O O O O Hf Hf Hf Hf O O O O O O O Hf Hf Hf O O O O O Hf Hf O O O O Hf O Hf O O O Hf O Hf Hf O Hf O O Hf O O O O Hf Hf Hf O Hf O O O O O Hf O Hf O O O Ca O Ca O Ca Ca In O O O O O O O In Ca Ca", "tags": "11010011101110000100101101000010011000100000001101111100010111110011101111111111112121212122211211222122222122221212212212121221212111212111122211111111111111111", "positions_angstrom": [[10.524, 7.096, 11.896], [5.738, 7.512, 9.634], [6.332, 1.3, 5.312], [5.901, 2.615, 9.968], [5.314, 8.679, 8.519], [4.929, 1.329, 6.166], [6.431, 10.22, 16.229], [7.213, 3.517, 10.492], [10.066, -0.241, 15.24], [9.841, 3.925, 7.039], [8.152, 2.709, 11.507], [9.858, 4.704, 16.857], [1.259, 0.819, 10.711], [1.359, 10.039, 5.558], [8.41, 9.022, 7.506], [3.289, 8.158, 5.739], [5.456, 6.79, 6.535], [0.212, 5.484, 11.884], [3.045, 9.826, 7.752], [9.927, 9.384, 7.077], [4.442, 6.658, 10.142], [8.284, 3.799, 7.501], [3.172, 2.34, 9.54], [10.392, 2.268, 13.598], [10.483, 0.13, 6.204], [8.758, 9.031, 13.13], [7.74, 1.018, 6.086], [6.879, 6.454, 7.23], [4.402, 2.863, 6.246], [0.426, 1.409, 7.074], [9.815, 10.149, 13.614], [3.821, 6.833, 6.518], [3.861, 0.31, 5.475], [5.464, 4.122, 13.867], [1.517, 7.721, 12.04], [8.003, 7.577, 6.901], [0.567, 2.962, 7.465], [3.082, 6.84, 7.996], [1.644, 2.245, 10.107], [7.867, 2.301, 7.073], [8.279, 9.181, 9.098], [9.19, 0.723, 5.333], [6.716, 6.516, 8.849], [3.444, 5.372, 5.891], [4.472, 10.071, 8.525], [1.948, 3.514, 6.891], [2.725, 1.632, 14.211], [4.468, 0.195, 10.04], [2.856, 9.693, 6.121], [1.486, 3.232, 11.411], [6.556, 4.762, 11.392], [3.418, 5.798, 9.17], [6.722, 8.017, 10.819], [7.393, 1.064, 16.3], [8.104, 3.951, 9.092], [0.556, 2.949, 9.083], [3.469, 4.04, 6.841], [6.058, 7.39, 16.146], [7.447, 10.14, 6.868], [9.556, 7.599, 13.126], [6.219, 5.271, 12.953], [4.179, 1.968, 11.93], [1.633, 4.822, 11.478], [2.796, 5.093, 12.572], [3.98, 4.497, 8.346], [5.157, 0.792, 7.699], [2.132, 5.42, 10.046], [8.545, 9.608, 11.614], [4.523, 1.854, 10.37], [7.414, 4.981, 6.805], [8.267, 8.453, 10.501], [9.541, 7.448, 10.61], [4.57, 1.39, 19.18], [8.545, 3.845, 17.247], [8.086, 3.005, 19.008], [1.009, 0.35, 15.496], [8.031, 8.271, 17.962], [4.35, 2.47, 17.424], [5.599, 10.289, 18.891], [7.573, 5.46, 13.819], [2.756, 2.68, 19.62], [10.561, 10.223, 18.419], [2.804, 9.367, 23.311], [6.329, 7.483, 19.672], [2.802, 2.683, 21.786], [2.758, 3.766, 17.646], [6.302, 7.932, 21.791], [8.078, 6.471, 19.13], [4.553, 6.528, 21.305], [6.18, 2.665, 19.747], [9.804, 9.363, 23.316], [8.052, 9.05, 21.499], [2.802, 1.307, 23.258], [9.359, 6.256, 17.153], [9.886, 8.747, 15.79], [4.555, 0.018, 22.883], [10.082, 8.501, 17.793], [1.04, 2.478, 15.146], [2.803, 6.557, 23.261], [1.053, 9.05, 21.496], [1.056, 6.529, 21.304], [7.439, 8.835, 13.955], [1.052, 3.8, 21.493], [6.303, 2.684, 21.786], [8.054, 0.016, 22.884], [2.8, 4.115, 23.312], [8.051, 6.53, 21.305], [1.424, 2.166, 17.272], [4.552, 1.279, 21.302], [8.053, 5.267, 22.884], [1.055, 1.278, 21.3], [9.803, 2.683, 21.785], [9.879, 2.37, 19.652], [6.304, 4.112, 23.315], [2.844, 6.886, 14.867], [4.552, 5.267, 22.886], [8.054, 1.279, 21.301], [3.307, 7.154, 13.044], [1.054, 5.266, 22.883], [9.803, 6.554, 23.258], [1.126, 1.249, 19.082], [4.553, 3.801, 21.498], [2.756, 5.331, 19.344], [9.803, 7.933, 21.79], [9.931, 7.552, 19.643], [4.556, 9.053, 21.494], [9.803, 1.303, 23.254], [9.45, 5.01, 19.555], [2.804, 7.933, 21.788], [3.173, 7.225, 16.784], [1.054, 0.018, 22.882], [0.78, 4.613, 17.705], [4.79, 5.942, 19.242], [6.613, 5.097, 18.694], [6.302, 9.361, 23.32], [4.128, 5.367, 17.254], [9.804, 4.113, 23.313], [2.868, 0.282, 18.728], [5.993, 8.734, 17.83], [8.93, 0.731, 15.809], [0.772, 5.908, 19.299], [6.304, 1.301, 23.253], [8.054, 3.801, 21.496], [6.3, 6.552, 23.261], [8.168, 7.047, 15.299], [2.591, 3.818, 15.557], [2.765, 0.208, 12.44], [3.983, 9.001, 16.34], [8.456, 3.337, 13.913], [3.131, 0.536, 16.41], [3.644, 3.336, 13.559], [7.55, 1.512, 17.842], [4.013, 9.028, 13.281], [1.383, 7.373, 17.814], [10.214, 4.208, 15.375], [4.243, 7.662, 18.496], [6.9, 2.249, 15.338], [5.231, 6.561, 12.94], [5.488, 8.854, 14.739], [9.782, 1.25, 11.756], [5.899, 4.038, 16.28]]}, "run_times": ["melt and quench of 2 cells with the learned potential PET-MAD, 64 runs (161 atoms): 2,178 to 7,550 s each on 4 vCPUs (AMD EPYC, Intel Xeon).", "r²SCAN relaxation, 127 runs (161 atoms): 115 to 838 s each on 16 vCPUs (AMD EPYC, Intel Xeon).", "HSE06 single point, 4 runs (161 atoms): 594 to 730 s each on 16 vCPUs (AMD EPYC)."]}